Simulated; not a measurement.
{"formula": "Bi(NO3)(SeO3)", "space_group": "C2/c", "property": "Bader charges", "method": {"name": "r²SCAN+rVV10, with Bader's analysis of the density", "program": "our DFT code", "known_error": "In our tests on over 100 crystals, our DFT code's and VASP's mean charges of an element differed by 0.01 e in the median, and by about 0.3 e at most, in perchlorates, where our DFT code's match a calculation with all the electrons."}, "notes": ["Sites are numbered by element in the order of the structure's list, and are given only where an element's atoms differ by 0.05 e or more.", "A Bader charge is not an oxidation state: in a salt it's usually smaller, and in an alloy it also counts how the atoms share the space.", "Our own script averages the atoms' charges, and gives any maximum of the density on a bond between two like atoms of a non-metal or metalloid to those atoms.", "The values leave out spin–orbit coupling.", "The remaining notes are on the crystal's structure and ground state.", "Without spin–orbit coupling, a wide gap in r²SCAN+rVV10 of an oxide of Bi is typically within about 10% of the measured edge of absorption.", "With spin–orbit coupling a gap in r²SCAN+rVV10 is usually too narrow, so it needn't be nearer the real one than the gap without."], "caution": "The crystal's structure or ground state is in some doubt; see the notes after the results.", "values": {"mean_charges_e": {"Bi": 2.12, "N": 0.89, "Se": 2.13, "O": -0.86}, "charges_of_unlike_sites_e": {"O1": -0.53, "O2": -0.54, "O3": -0.63, "O4": -1.13, "O5": -1.15, "O6": -1.15}, "mean_basin_volumes_Å3": {"Bi": 17.3, "N": 5.3, "Se": 15.4, "O": 13.8}}, "structure": {"cell": {"a": 15.289, "b": 4.907, "c": 14.026, "beta": 112.85}, "sites": [["Bi", "8f", 0.1932, 0.161, 0.1022], ["N", "8f", 0.0555, 0.3443, 0.597], ["Se", "8f", 0.1342, 0.1175, 0.3289], ["O", "8f", 0.0068, 0.1439, 0.596], ["O", "8f", 0.0391, 0.4245, 0.1223], ["O", "8f", 0.1265, 0.3182, 0.57], ["O", "8f", 0.1704, 0.4452, 0.3436], ["O", "8f", 0.1977, 0.0253, 0.7631], ["O", "8f", 0.2038, 0.0369, 0.9433]], "relaxed_in": "r²SCAN+rVV10", "starting_structure": "a calculated one from the Open Quantum Materials Database"}, "ground_state": {"method": "r²SCAN+rVV10", "program": "our DFT code", "energy_above_hull_meV_per_atom": 0, "magnetic_order": "none"}, "notes_on_the_results": {"notes": ["The remaining notes are on the crystal's structure and ground state.", "The ground state's band edges weren't searched for again with spin–orbit coupling, so its gap with that may be too wide."]}, "run_times": {"this_property": ["Our DFT code, r²SCAN+rVV10 single point with Bader charges (36 atoms, 108 k-points): 32 s on 16 vCPUs (AMD EPYC)."]}}